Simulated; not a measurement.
{"formula": "La(SeO3)F", "space_group": "P2_1/c", "property": "effective masses", "method": {"name": "r²SCAN without spin–orbit coupling or phonons, as the bare bands' conductivity masses, averaged over each edge's carriers at 300 K", "program": "The DFT code and BoltzTraP2 26.3.1"}, "notes": ["A carrier's mass is the harmonic mean over directions.", "The distance to the next band is the least at one k-point, among the states within 0.1 eV of the edge.", "A density-of-states mass gives the effective density of states at 300 K, and can lie under the conductivity mass where a band isn't parabolic.", "Values are capped at 50 mₑ. A heavier mass is only rough, and the interpolation's noise can make it far too light.", "Coordinates of k are in the reciprocal axes of the conventional cell.", "The remaining notes are on the crystal's structure and ground state.", "The gap in r²SCAN is typically 20 to 30% too narrow, by our tests."], "caution": "Some of these results are doubtful; see the notes after them.", "values": {"electron_mass_mₑ": 10, "electron_masses_by_direction_mₑ": {"along b": 3.9, "at 7° from c": 45, "at 7° from the normal to the bc plane": "over 50"}, "electron_density_of_states_mass_mₑ": 10, "effective_density_of_conduction_states_at_300_K_per_cm3": 8.5e+20, "conduction_bottom_at": "zone-boundary point k = (0.5, 0.5, −0.5)", "distance_to_the_next_conduction_band_eV": 0.0, "hole_mass_mₑ": 17, "hole_masses_by_direction_mₑ": {"along c": 10, "along b": 16, "normal to the bc plane": "over 50"}, "hole_density_of_states_mass_mₑ": 6.5, "effective_density_of_valence_states_at_300_K_per_cm3": 4.2e+20, "valence_top_at": "Γ", "distance_to_the_next_valence_band_eV": 0.0}, "structure": {"cell": {"a": 18.162, "b": 7.155, "c": 8.483, "beta": 96.87}, "sites": [["La", "4e", 0.046, 0.1736, 0.2004], ["La", "4e", 0.1535, 0.6689, 0.1188], ["La", "4e", 0.4506, 0.6804, 0.1865], ["Se", "4e", 0.196, 0.1744, 0.9765], ["Se", "4e", 0.3024, 0.5962, 0.9082], ["Se", "4e", 0.4004, 0.1792, 0.0212], ["O", "4e", 0.1358, 0.141, 0.4736], ["O", "4e", 0.1532, 0.0184, 0.0892], ["O", "4e", 0.1691, 0.1106, 0.7879], ["O", "4e", 0.2298, 0.7466, 0.8769], ["O", "4e", 0.3026, 0.5696, 0.1068], ["O", "4e", 0.3791, 0.735, 0.9124], ["O", "4e", 0.4225, 0.034, 0.1789], ["O", "4e", 0.4401, 0.0879, 0.8688], ["O", "4e", 0.4665, 0.1493, 0.5649], ["F", "4e", 0.0028, 0.648, 0.5818], ["F", "4e", 0.0361, 0.5051, 0.1506], ["F", "4e", 0.0848, 0.7101, 0.8465]], "relaxed_in": "r²SCAN", "starting_structure": "a calculated one from the Materials Project"}, "ground_state": {"method": "r²SCAN", "program": "dft", "energy_above_hull_meV_per_atom": 4, "magnetic_order": "none"}, "notes_on_the_results": {"notes": ["Electrons, whose edge lies at the zone-boundary point k = (0.5, 0.5, −0.5): 3.92 mₑ along b, 44.8 at 7° from c and 96 at 7° from the normal to the bc plane, with a harmonic mean of 10.4. Their density-of-states mass, with all bands and valleys, is 10.4 mₑ. Two bands meet at the edge, to within 5 meV.", "Holes, whose edge lies at Γ: 9.96 mₑ along c, 15.6 along b and 78 normal to the bc plane, with a harmonic mean of 16.9. Their density-of-states mass, with all bands and valleys, is 6.50 mₑ. At the edge's own wavevector, the next band lies 0.09 eV lower. Among the states within 0.1 eV of the edge, that vertical distance falls to zero.", "HSE06 puts the conduction bottom at zone-boundary point k = (0.5, 0.5, 0), so the electrons' masses may differ from these.", "The remaining notes are on the crystal's structure and ground state.", "Learned potentials relaxed some other structures of this formula and put them higher, and DFT didn't calculate them, so one may still be lower."], "on_the_method": {"known_error": "We have no test on bands as narrow as its electrons' and holes', whose masses depend strongly on the functional, and whose real carriers often hop as small polarons."}}, "run_times": {"this_property": ["r²SCAN single point with band energies, 5 runs (72 atoms, 8 k-points): from 31 s (bands at 18 k-points) to 8.4 min (bands at 320 k-points) on 16 vCPUs (AMD EPYC), summing to 22 min.", "BoltzTraP2, band interpolation and Boltzmann transport (72 atoms, 16 bands, 216 irreducible k-points): 5 s on 4 vCPUs (AMD EPYC).", "Together these used 5.8 vCPU-hours."]}}